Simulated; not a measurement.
{"formula": "Ta3AlC2", "space_group": "P6_3/mmc", "property": "vacancy", "of": {"defect": "Al vacancy", "charge": 0}, "method": {"name": "r²SCAN supercell, relaxed in a fixed cell", "program": "dft", "known_error": "In 25 pure metals the vacancy's energy was 0.3 eV from the measured one on average and up to 1.1 eV off; no alloy or metallic compound was checked, and of magnetic compounds only two oxides, whose O vacancies were 0.3 and 0.9 eV too high."}, "notes": ["It is in a supercell of 108 atoms that repeats every 9.3 Å.", "In the compound the chemical potential of Al is at most its element's, and wherever it is lower, the vacancy costs less by as much.", "The values leave out spin–orbit coupling."], "structure": {"cell": {"a": 3.087, "c": 19.203}, "sites": [["Ta", "2a", 0, 0, 0], ["Ta", "4f", "1/3", "2/3", 0.1342], ["Al", "2b", 0, 0, 0.25], ["C", "4f", "1/3", "2/3", 0.5682]], "relaxed_in": "r²SCAN", "starting_structure": "a measured one from the Crystallography Open Database"}, "values": {"formation_energy_with_its_atom_put_in_its_element_eV": 3.2, "the_same_with_no_atom_moved_eV": 3.37, "element_as": "fcc Al (space group Fm-3m)", "change_of_net_moment_muB": 0.0}, "ground_state": {"method": "r²SCAN", "program": "dft", "energy_above_hull_meV_per_atom": 0, "magnetic_order": "none"}, "notes_on_the_results": {"notes": ["Relaxing moves the nearest atoms: 6 Ta by under 0.01 Å on average; 6 Al by 0.08 Å inwards on average.", "A learned potential (PET-OMat) gave DFT its first guess, and found no other low minimum by pushing the atoms around this vacancy."]}, "run_times": {"this_property": ["The learned potential PET-OMat, relaxations of a supercell with a vacancy (107 atoms, 1 defect position): 58 s on 16 vCPUs (AMD EPYC).", "r²SCAN relaxation in a fixed cell, 2 runs (18 k-points): 5.5 min (107 atoms, 7 steps) and 11 min (108 atoms, 4 steps) on 16 vCPUs (AMD EPYC).", "r²SCAN single point, 4 runs (107 atoms): from 43 s (18 k-points) to 3.7 min (147 k-points) on 16 vCPUs, summing to 11 min.", "r²SCAN single point, 2 runs (12 atoms): 3 s (162 k-points) and 7 s (1,323 k-points) on 4 vCPUs (AMD EPYC).", "Together these used 7.5 vCPU-hours.", "Its runs, timed or not, include those on the perfect crystal, but not any shared ones behind its element's energy."]}}